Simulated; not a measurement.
{"formula": "AuSnPSe3", "space_group": "P-1", "property": "electric field gradients and quadrupole couplings", "method": {"name": "r²SCAN+rVV10", "program": "dft", "known_error": "These runs use's own PAW data, which differ from the ground state's."}, "notes": ["The gradients are for atoms at rest. Vzz is the tensor's principal value of largest size. A coupling is the size of eQVzz/h, for the isotope's tabulated quadrupole moment Q (Stone, IAEA, INDC(NDS)-0833, 2021). A site's number counts its element's sites in the structure's order.", "Spin–orbit coupling is left out, which can move the gradients at and beside Au and Sn. In our tests it moved some heavy elements' by next to nothing, and Bi's in Bi₂Se₃ by over half."], "caution": "The crystal's structure or ground state is in some doubt; see the notes after the results.", "values": {"sites": {"Au": {"Vzz_1e21_V_per_m2": -33.0, "asymmetry": 0.21, "Vzz_axis": "towards a neighbouring Se", "isotope": "197Au", "quadrupole_coupling_size_MHz": 436, "highest_NQR_line_MHz": 220}, "Sn": {"Vzz_1e21_V_per_m2": -12.0, "asymmetry": 0.39}, "P": {"Vzz_1e21_V_per_m2": -8.56, "asymmetry": 0.12}, "Se1": {"Vzz_1e21_V_per_m2": 31.2, "asymmetry": 0.71}, "Se2": {"Vzz_1e21_V_per_m2": 26.9, "asymmetry": 0.6}, "Se3": {"Vzz_1e21_V_per_m2": 28.1, "asymmetry": 0.43}}}, "structure": {"cell": {"a": 6.771, "b": 6.832, "c": 8.437, "alpha": 69.28, "beta": 89.81, "gamma": 63.37}, "sites": [["Au", "2i", 0.1391, 0.313, 0.4333], ["Sn", "2i", 0.3002, 0.5968, 0.6903], ["P", "2i", 0.1244, 0.8976, 0.1644], ["Se", "2i", 0.2019, 0.0369, 0.7357], ["Se", "2i", 0.2524, 0.5195, 0.1696], ["Se", "2i", 0.3754, 0.8347, 0.3809]], "relaxed_in": "r²SCAN+rVV10", "starting_structure": "a calculated one from the Alexandria database"}, "ground_state": {"method": "r²SCAN+rVV10", "program": "dft", "energy_above_hull_meV_per_atom": 133, "magnetic_order": "none"}, "notes_on_the_results": {"notes": ["By Löwdin's projections in the DFT code, Au's d orbitals hold 9.69 electrons, and dxy + dx²−y² − (dxz + dyz)/2 − dz² is +0.13, with z along the axis of Vzz. These counts move charge from anions to cations, so they compare only between sites with like neighbours, and to about 0.03 electron. A positive imbalance makes Vzz more positive, but uneven p orbitals, which aren't counted, often outweigh it.", "The gradient at Au is less sure than the known error says. Those of linear gold(I) were 11 to 38% too small, and those of square-planar gold(III) up to 1.9 mm/s off, most of all where the measured one is near zero.", "The remaining notes are on the crystal's structure and ground state.", "At its size, the gap in r²SCAN+rVV10 is typically 20 to 40% too narrow, by our tests, and can be under half the real one."]}, "run_times": {"this_property": ["r²SCAN+rVV10 single point with electric field gradients (12 atoms, 140 k-points): 40 s on 4 vCPUs (Intel Xeon).", "r²SCAN+rVV10 single point (12 atoms, 140 k-points): 18 s on 16 vCPUs (AMD EPYC).", "Together these used 7.5 vCPU-minutes."]}}